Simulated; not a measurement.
{"formula": "Cd3TeS2", "space_group": "Fdd2", "property": "point defect", "of": {"defect": "S on Te's site"}, "method": {"name": "HSE06 supercell at one k-point, with the atoms held where r²SCAN+rVV10 left them after a search in PBEsol, and corrected for its size", "program": "VASP 6.6.1, with our DFT code for the band gap and the permittivities, and pydefect 0.10.1 for the correction"}, "notes": ["Charges from +2 to −2 were calculated, in a supercell of 72 atoms whose images lie 12.1 Å apart. There, at one mean-value k-point, away from Γ, VASP relaxed 17 defect structures with PBEsol, and then, with r²SCAN+rVV10, the best at each charge that the defect held. A relaxation stops, often at its first step in the second functional, once it is predicted to gain under 4 meV more in the first or 8 meV in the second, and that gain is counted. One that runs out of steps may have up to 50 meV left. The size correction (after Kumagai and Oba) uses a static permittivity of 9.8 to 9.9 by axis.", "An electron that might trap itself beside it wasn't sought. Only the nearest neighbours are listed, so longer bonds may be left out.", "The remaining notes are on the crystal's structure and ground state.", "Without spin–orbit coupling, a narrow gap in r²SCAN+rVV10 of a compound of Sb, Te, Hg or Tl can be too wide as well as too narrow."], "values": {"host_band_gap_eV": 1.67, "stable_charges": [0], "transition_levels": []}, "structure": {"cell": {"a": 8.579, "b": 25.74, "c": 12.114}, "sites": [["Cd", "16b", 0.0005, 0.2406, 0], ["Cd", "16b", 0.0184, 0.4186, 0.5164], ["Cd", "16b", 0.0182, 0.0783, 0.511], ["Te", "16b", 0.0017, 0.3295, 0.1331], ["S", "8a", 0, 0, 0.1355], ["S", "8a", 0, 0, 0.6361], ["S", "16b", 0.0006, 0.164, 0.1334]], "relaxed_in": "r²SCAN+rVV10", "starting_structure": "a calculated one from the Alexandria database"}, "ground_state": {"method": "r²SCAN+rVV10", "program": "our DFT code", "energy_above_hull_meV_per_atom": 23, "magnetic_order": "none"}, "notes_on_the_results": {"notes": ["VASP then ran HSE06 on one of the defect's structures and on the perfect cell, with the atoms held. Those are the states that were stable in r²SCAN or might become so, and the hybrid hasn't tested any other charge. The valence-band top is the perfect cell's highest level, moved by r²SCAN's step from its k-point to the true top, and the gap of 1.7 eV is HSE06's by our DFT code. These values leave out spin–orbit coupling, which narrows the ground state's gap by 0.10 eV.", "The defect is neutral at every Fermi level, with no level found in the gap. No positive state was found to be stable in the gap. No negative state was found to be stable in the gap.", "Counting from the valence-band top, the study from r²SCAN+rVV10's energies, in the same gap, has no level in the gap.", "At a charge of 0, it has 4 Cd at 2.57 Å, where Te had 4 Cd at 2.80 Å."], "on_the_method": {"known_error": "This sort of defect wasn't checked systematically, but donors' levels deeper than 0.1 eV were 0.3 eV from measured ones on average, and anion vacancies' 0.5 eV."}}, "run_times": {"this_property": ["Our DFT code, r²SCAN single point (24 atoms, 15 k-points): 34 s on 4 vCPUs (AMD EPYC).", "Our DFT code, r²SCAN single point (24 atoms, 75 k-points): 25 s on 16 vCPUs (AMD EPYC).", "Our DFT code, r²SCAN single point with band energies (24 atoms, 15 k-points, bands at 33 k-points): 31 s on 16 vCPUs (AMD EPYC).", "Our DFT code, r²SCAN single point with band energies (24 atoms, 15 k-points, bands at 4 k-points): 37 s on 4 vCPUs (AMD EPYC).", "Our DFT code, HSE06 single point (24 atoms, 32 k-points): 5.4 min on 32 vCPUs (AMD EPYC).", "Our DFT code, r²SCAN single point with band energies (24 atoms, 32 k-points, bands at 4 k-points): 42 s on 4 vCPUs (AMD EPYC).", "Our DFT code, r²SCAN DFPT Γ-point phonons, permittivity and Born charges with their ground state (24 atoms, 48 k-points, further k-points of its own for the field's response): 7.0 min on 16 vCPUs (AMD EPYC).", "pydefect, finite-size charge corrections, 14 runs: 2 s each on 4 vCPUs (Intel Xeon), summing to 28 s.", "Its runs, timed or not, include those on the perfect crystal, and the semilocal search for the defect's structures."]}}